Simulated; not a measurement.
{"formula": "NaDyS2", "space_group": "R-3m", "property": "orbital make-up of the electronic states", "method": {"name": "r²SCAN, with Löwdin's projections of the states", "program": "our DFT code", "known_error": "In our tests on 61 crystals, our DFT code and VASP agreed within 0.05 eV on a centre and 1 point on a share nine times in ten, but another choice of orbitals often changes a share by 10 to 60% of itself, and typically moves a centre by 0.1 eV, or by 0.3 for an early metal's d and 0.7 for a metal's p."}, "notes": ["Our DFT code projects the states on free atoms' orbitals, made orthogonal by Löwdin's method, and our own script averages over energy, so counts and shares are approximate.", "A shell's centre is the mean energy of the middle 80% of its filled states, over all its element's atoms, and its marks are the means around their 10% and 90% points. Its count includes its share of the bonds, so a formally empty shell has one too.", "Energies are from the valence-band top, and states are counted down to −17 eV. A shell may have gaps between its marks, so its centre is a mean and needn't be a level. Weight in a distant band can pull a mark far out, and the centre too.", "The shares of the highest filled and the lowest empty state are means over any states that are degenerate with them. Those within 0.3 eV can differ, since a flatter band nearby can outweigh that state.", "The rest of the states lies in shells that aren't named, such as most elements' outer s, or in no orbital, as between the atoms. Most metals' empty p shells aren't projected on, so their neighbours' counts and shares take in part of that weight.", "The d shell of Dy is wide enough to take in part of the neighbours' states, so its weight in the filled states can be too high.", "The remaining notes are on the crystal's structure and ground state.", "Dy is calculated as trivalent, with its 4f electrons held in the core, so their moment and levels are left out. Its PAW file is pslibrary's, regenerated with an added f projector that was set by agreement with VASP.", "The gap in r²SCAN is usually too narrow, but the 4f levels that are left out, above all Pr's and Tb's, can really lie inside a wide gap, and make the real one narrower still."], "caution": "The crystal's structure or ground state is in some doubt; see the notes after the results.", "structure": {"cell": {"a": 3.969, "c": 19.847}, "sites": [["Na", "3a", 0, 0, 0], ["Dy", "3b", 0, 0, 0.5], ["S", "6c", 0, 0, 0.2427]], "relaxed_in": "r²SCAN", "starting_structure": "a calculated one from the Materials Project"}, "values": {"filled_shells": {"Dy 5d": {"electrons_per_atom": 1.8, "centre_eV": null, "lower_mark_eV": null, "upper_mark_eV": -1.1}, "S 3p": {"electrons_per_atom": 4.9, "centre_eV": -1.54, "lower_mark_eV": -2.7, "upper_mark_eV": -0.5}}, "shares_within_0.3_eV_of_the_valence_band_top_percent": {"S 3p": 96, "Dy 5d": 2, "the rest": 2}, "shares_within_0.3_eV_of_the_conduction_band_bottom_percent": {"Dy 5d": 79, "S 3p": 10, "the rest": 12}, "shares_of_the_highest_filled_state_percent": {"S 3p": 99, "the rest": 1}, "shares_of_the_lowest_empty_state_percent": {"Dy 5d": 80, "S 3p": 8, "the rest": 12}}, "ground_state": {"method": "r²SCAN", "program": "our DFT code", "energy_above_hull_meV_per_atom": 0, "magnetic_order_without_4f_moments": "none"}, "notes_on_the_results": {"notes": ["Part of Dy 5d lies far down, among the s bands, which pull its lower mark down to −11.2 eV, and can pull its centre too, which comes out at −2.99 eV, so neither is given as a value.", "The remaining notes are on the crystal's structure and ground state.", "Learned potentials relaxed some other structures of this formula and put them higher, and DFT didn't calculate them, so one may still be lower."]}, "run_times": {"this_property": ["Our DFT code, r²SCAN single point with density of states (4 atoms, 8×8×8 k-mesh, 16×16×16 k-mesh for the density of states): 23 s on 4 vCPUs (AMD EPYC)."]}}